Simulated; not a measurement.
{"formula": "Nb4WMo3", "space_group": "P4/mmm", "property": "surface energy and work function", "of": {"face": "(0 0 1)", "terminations": ["Nb, with Mo at 1.61 Å, Nb at 3.22 Å, Mo at 4.83 Å, Nb at 6.43 Å and W at 8.06 Å beneath it as cut", "Mo, with Nb at 1.61 Å and W at 3.23 Å beneath it as cut"]}, "method": {"name": "r²SCAN on a slab", "program": "dft", "known_error": "In our r²SCAN tests, work functions were 0.2 eV too low on average and up to 0.7 (37 faces of 16 crystals), and five elements' mean surface energies within 21% of measurement; compounds' are untested."}, "notes": ["The surface stress is rough: in our test on one face of a metal, it went from 0.8 to 1.9 N/m with the mesh and the thickness.", "The cut breaks 38.6 Nb–Mo (2.79 Å), 9.6 Mo–Mo (3.22 Å) and 9.6 Nb–Nb (3.22 Å) bonds per nm², for the two new faces together.", "The slab's two sides differ, so its energy and stress are their means, and any pair of numbers is in the order of the terminations.", "The slab is bare and stoichiometric. A learned potential (PET-OMat) chose its cut and starting positions, from which r²SCAN relaxed it, with its middle held. A reconstruction may have been missed, and no other thickness was tried.", "The values leave out spin–orbit coupling."], "structure": {"cell": {"a": 3.22, "c": 12.898}, "sites": [["Nb", "2g", 0, 0, 0.1258], ["Nb", "2g", 0, 0, 0.3753], ["W", "1c", 0.5, 0.5, 0], ["Mo", "1d", 0.5, 0.5, 0.5], ["Mo", "2h", 0.5, 0.5, 0.2502]], "relaxed_in": "r²SCAN", "starting_structure": "a calculated one from the Alexandria database", "slab": {"atoms": 8, "thickness_A": 12.9, "surface_cell": {"a": 3.22, "b": 3.22, "gamma": 90.0}}}, "values": {"mean_surface_energy_J_per_m2": 3.4, "work_function_eV": [3.79, 3.76], "mean_tensile_surface_stress_averaged_over_directions_N_per_m": 1.8, "outer_atoms_move_out_from_slab_middle_A": [{"Nb": -0.12}, {"Mo": -0.17}]}, "ground_state": {"method": "r²SCAN", "program": "dft", "energy_above_hull_meV_per_atom": 9, "magnetic_order": "none"}, "notes_on_the_results": {"notes": ["Another cut of this face gives 3.41 J/m², as the mean of its two sides."]}, "run_times": {"this_property": ["The learned potential PET-OMat, first guess at the structure, which DFT may not use (8 atoms): 7 s on 4 vCPUs (AMD EPYC).", "The learned potential PET-OMat, screening and relaxations of candidate slabs, 4 runs (at most 112 atoms): from 29 s (1 face) to 4.9 min (15 faces) on 16 vCPUs, summing to 6.5 min.", "r²SCAN relaxation in a fixed cell, 4 runs (cell with vacuum): from 47 s (40 atoms, 24 k-points, 4 steps) to 4.2 min (32 atoms, 36 k-points, 10 steps) on 16 vCPUs (Intel Xeon), summing to 7.3 min.", "r²SCAN relaxation in a fixed cell, 2 runs (8 atoms, 144 k-points, cell with vacuum, 4 steps): 36 to 40 s each on 4 vCPUs (Intel Xeon).", "r²SCAN single point, 4 runs (cell with vacuum): from 26 s to 2.5 min (both of those: 32 atoms, 85 k-points) on 16 vCPUs (Intel Xeon), summing to 5.1 min.", "r²SCAN single point, 5 runs (8 atoms): from 29 s (289 k-points, cell with vacuum) to 86 s (1,740 k-points) on 4 vCPUs (Intel Xeon), summing to 4.3 min.", "Together these used 5.4 vCPU-hours.", "These runs were for 6 cuts of its faces together."]}}